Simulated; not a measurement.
{"fragment": "Rh(EtCp)", "formula": "RhC7H9", "covered_by": "I*, 3 in the cell, or 3.0 a nm²", "abbreviations": {"EtCp": "ethylcyclopentadienyl, C7H9"}, "face": "Rh(111)", "about": "Part of a network of reactions for the thermal atomic layer deposition of Rh on itself. The slab was cut from the crystal at rev-vdW-DF2's lattice (a = 3.811 Å), and is 6.6 Å thick, with its lowest 50% of atoms held. In rev-vdW-DF2's tests of this slab with Cl, CO and an adatom, a finer k-mesh than the energies' moved an energy of adsorption by up to 0.01 eV (0.6%), a wider cell (where the site was the same) by 0.04 eV (2.1%), and more held layers by 0.06 eV (3.0%), where the percentages are of those energies' mean size. The clean slab has no moment in rev-vdW-DF2, but r²SCAN+rVV10 has a magnetic state that is 3 meV an atom lower, which isn't used.", "method": "Plane-wave PAW DFT in our DFT code. rev-vdW-DF2 made the structures and vibrations, from starts that learned potentials proposed, and r²SCAN+rVV10, optB88-vdW and RPBE are single points on those structures. optB88-vdW is close kin to rev-vdW-DF2, so their agreement shows little. RPBE has no dispersion, so it binds large fragments too weakly, to the slab and to each other. A star marks what is adsorbed. Energies are electronic, with no zero-point energy unless they say so. PET-MAD ran with D3 dispersion. The slab is Rh64, with its lowest 32 atoms held, in a cell of 1.01 nm² by 25 Å, with a dipole correction. Its k-mesh is 2×2 shifted for structures and 3×3 shifted for energies, which are extrapolated from a Gaussian smearing of 0.2 eV. Each energy had a search for lower electronic states. rev-vdW-DF2's also tested for a magnet, and the other methods have spin only where it found one. In a bond or a structure the slab's atoms are marked (s) and the layer's (l), and z is from the slab's highest atom under the layer alone. Atoms count as bonded within 1.22 times the sum of their covalent radii plus 0.1 Å, and hollows of different stacking aren't told apart. Wavenumbers are with the slab held still, so by the reduced mass the stretch of a bond to one of its atoms is too low, by up to about half where that atom is much the lighter. The layer is held still too, so the stretch of a heavy atom's bond to one of its light atoms can be several times too low. The layer's copies are spectators, and whatever the equation names is added to them. Every structure has that same count, which stay whole on the slab but are arranged anew, and its energy is taken against the layer alone, as its own search arranged it, which needn't be the lowest way. What is added can squeeze the spectators into the rest of a small cell, which can cost more than on a wide face at this coverage. Only a metal atom that is added, bare or in a complex, may bond to spectators, and not if one of its ligands is their like. Any other bond to one counts as another species, and so as another step. Whether such a layer would form, or last at a process's temperature, isn't tested here.", "the_layer_alone_in_rev-vdW-DF2": {"copies_by_their_bonds": {"I to 3 Rh": 3}}, "known_errors": ["Against 9 binding energies of H, O and small molecules on Ru, Rh and Ir, derived from measurements, the mean absolute error was 0.33 eV (29% of the mean size) in rev-vdW-DF2, 0.49 (43%) in r²SCAN+rVV10, 0.33 (29%) in optB88-vdW and 0.29 (25%) in RPBE. In rev-vdW-DF2, all of them were too strong. RPBE's error is mostly that of NH₃ and two alkanes, which it binds too weakly or not at all. In rev-vdW-DF2, 7 differences between them of over 0.2 eV (0.61 on average) were 25% off, and 100% had the right sign. So rev-vdW-DF2 missed our pass mark (0.2 eV and 25%, with differences under 50% off and 85% right in sign). Trends between faces are barely tested. No measured case had a halogen, a precursor or a large ligand, or was on Mo or a compound.", "In all 26 whole reactions that were checked against tabulated enthalpies (of metal halides, carbonyls and RuO₄), all four methods put the way from the gaseous precursor to the film too far uphill, by a mean 1.6 to 1.9 eV a molecule (47% to 57% of the mean size). Their spread doesn't show this error, and how it's shared among the steps is unknown.", "That check is of clean faces. Among spectators only two values were checked, water's binding among O on Ru and CO's barrier to burning among O on Rh (with 0.44 of a layer, against the measured 0.5), and the mean absolute error was 0.18 eV (20% of the mean size) in rev-vdW-DF2, 0.33 (37%) in r²SCAN+rVV10, 0.18 (21%) in optB88-vdW and 0.27 (30%) in RPBE. These are too few for a pass.", "A lower arrangement may exist. A fragment that is no step's reactant has seldom had such a start.", "Of 161 random states and tops on covered faces, a search twice as long from another seed found one lower by over 0.1 eV for 29 (18%), by 1.12 eV at most, and only a higher one for 25. It found one for 1 of the 2 that had none.", "In 14 random cases with no spin in the narrower cells, VASP's r²SCAN+rVV10 gave the saddles' heights over their two ends within 0.008 eV of this program's on average (1.0% of their mean size), and 0.04 eV at worst."], "search": "The learned potential PET-MAD relaxed 72 starts, and then 32 changes to the lowest. Some were set aside, as it broke up (1 start). Another learned potential relaxed the lowest again. DFT relaxed 5 of the proposed structures.", "reaction": "Rh(solid) + 7 CH4(g) → Rh(EtCp)* + 9.5 H2(g)", "its_energy_eV": {"covered": {"rev-vdW-DF2": 6.09, "r²SCAN+rVV10": 6.75, "optB88-vdW": 5.95, "RPBE": 8.16, "range": "2.21 eV, 33% of their mean size (0.80 eV without RPBE)", "signs": "agree"}, "clean": {"rev-vdW-DF2": 5.96, "r²SCAN+rVV10": 6.61, "optB88-vdW": 5.88, "RPBE": 7.77}}, "rise_from_the_clean_face_eV": {"rev-vdW-DF2": 0.13, "r²SCAN+rVV10": 0.14, "optB88-vdW": 0.07, "RPBE": 0.39, "range": "0.32 eV, 175% of their mean size (0.07 eV without RPBE)", "signs": "agree"}, "in_rev-vdW-DF2": {"bonded": "Rh to 4 Rh", "bonded_on_the_clean_face": "Rh to 3 Rh", "bonds_to_the_slab_Å": {"Rh1–Rh(s)": [2.47, 2.47, 2.89, 3.1]}, "own_bonds_Å": {"C2–C6": 1.52, "Rh1–C9": 2.22, "C6–C9": 1.5, "Rh1–C10": 2.19, "C9–C10": 1.45, "Rh1–C12": 2.21, "C10–C12": 1.42, "Rh1–C14": 2.18, "C12–C14": 1.44, "Rh1–C16": 2.22, "C9–C16": 1.43, "C14–C16": 1.44}, "bader_charge_e": 0.22, "bader_charges_e": {"Rh1": 0.25, "C2": 0.02, "C6": 0.07, "C9": -0.06, "C10": -0.09, "C12": -0.07, "C14": -0.08, "C16": -0.08}, "work_function_eV": {"the_layer_alone": 4.59, "with_it": 4.08}, "wavenumbers_cm-1": "31 58 71 75 92 110 136 165 233 268 318 339 362 423 544 555 616 759 783 796 804 841 873 878 968 1010 1028 1035 1048 1056 1183 1218 1245 1295 1334 1352 1359 1384 1408 1432 1443 1454 2892 2910 2944 2982 3009 3125 3129 3143 3148", "to_the_nearest_spectators_Å": ["H4–I(l) 3.20", "H11–I(l) 3.40", "H5–I(l) 3.40"], "structure_Å": "Rh1 0.00 0.00 1.98; C2 -3.24 -1.49 3.75; H3 -2.80 -2.29 4.37; H4 -4.32 -1.48 3.94; H5 -3.08 -1.76 2.69; C6 -2.61 -0.14 4.06; H7 -3.08 0.65 3.44; H8 -2.83 0.14 5.12; C9 -1.13 -0.07 3.88; C10 -0.35 1.15 3.80; H11 -0.77 2.15 3.78; C12 1.03 0.81 3.75; H13 1.86 1.51 3.67; C14 1.12 -0.62 3.74; H15 2.04 -1.20 3.66; C16 -0.20 -1.16 3.86; H17 -0.45 -2.22 3.87; Rh(s) -0.84 -1.14 -0.05; Rh(s) -2.08 1.21 0.02; Rh(s) 1.84 -1.08 0.03; Rh(s) 0.57 1.29 -0.05; I(l) -6.16 0.43 2.15; I(l) -0.86 5.14 2.16; I(l) -2.06 -4.96 2.19"}, "run_times": ["a search for a fragment's layers with the learned potential PET-MAD (74 atoms): 710 s on 16 vCPUs (AMD EPYC).", "anneals by molecular dynamics, and relaxations with a learned potential, and not DFT (67 atoms): 91 s on one shared H100.", "relaxations with a learned potential, and not DFT, 2 runs (67 to 84 atoms): 1 to 2 s each on one shared H100.", "rev-vdW-DF2 relaxation of a slab in our DFT code, 9 runs (67 to 84 atoms): 32 to 765 s each on 16 vCPUs (AMD EPYC, Intel Xeon).", "rev-vdW-DF2 single point on a slab in our DFT code, with a search for lower electronic states, 5 runs (67 to 84 atoms): 77 to 664 s each on 16 vCPUs (AMD EPYC, Intel Xeon).", "a search for a fragment's poses with the learned potential PET-MAD (81 atoms): 461 s on 16 vCPUs (AMD EPYC).", "a search for a fragment's poses among spectators with the learned potential PET-MAD (84 atoms): 612 s on 16 vCPUs (Intel Xeon).", "r²SCAN+rVV10 single point on a slab in our DFT code, with a search for lower electronic states, 2 runs (67 to 84 atoms): 350 to 422 s each on 16 vCPUs (Intel Xeon).", "optB88-vdW single point on a slab in our DFT code, with a search for lower electronic states, 2 runs (67 to 84 atoms): 42 to 65 s each on 16 vCPUs (AMD EPYC, Intel Xeon).", "RPBE single point on a slab in our DFT code, with a search for lower electronic states, 2 runs (67 to 84 atoms): 52 to 139 s each on 16 vCPUs (AMD EPYC, Intel Xeon).", "rev-vdW-DF2 force constants of an adsorbate by finite differences in our DFT code, 3 runs (84 atoms): 651 to 1,554 s each on 16 vCPUs (AMD EPYC, Intel Xeon)."]}